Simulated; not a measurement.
{"formula": "CaIrZn3", "space_group": "P4/nmm", "property": "optical response and colour of a metal", "method": {"name": "r²SCAN", "program": "dft", "known_error": "In our tests on 21 metals, its reflectance near 633 nm missed the measured one by 4 percentage points in the median, but by 19 to 28 in copper, TiN and AuAl₂, and in an earlier test by 38 in VN."}, "notes": ["The spectrum is that of independent particles, without local fields or spin–orbit coupling. The free electrons' damping isn't calculated, but taken as 0.1 eV. The transitions between bands are smeared by 0.1 eV, and their lifetimes, which would smooth peaks and dips, are left out.", "A reflectance is a flat surface's at normal incidence, and the colour is that of its mirror reflection in daylight. They and ε are means over polarisations. The film is free-standing and has that mean ε, and the sunlight is AM1.5G. The sphere is far smaller than the wavelength, and a value for a range is a mean over photon energy.", "The lowest plasmon is taken as the first energy at which ε₁ rises through zero with an ε₂ under 2, or under 5 if that zero is sharp. The strongest peak of energy loss can lie far higher. Over 8 eV ε₁ often grazes zero, so the plasmon can be many eV wide, and another zero could have counted. Its energy hasn't been tested against measurement."], "values": {"unscreened_plasma_energy_of_free_electrons_eV": 4.02, "polarisation_of_plasmon_and_onset": "none, as they are those of the mean ε", "lowest_plasmon_eV": 12.63, "interband_onset_eV": null, "reflectance_percent": {"450 nm": 47, "550 nm": 61, "633 nm": 62, "650 nm": 63}, "permittivity_at_633_nm": {"ε1": -5.5, "ε2": 25}, "interband_ε2": {"0.5 eV": 15, "0.75 eV": 7.7, "1 eV": 8.9, "1.25 eV": 14, "1.5 eV": 25, "2 eV": 23, "3 eV": 9.0, "5 eV": 6.0}, "plasmonic_quality_−ε1/ε2_at_633_nm": 0.22, "colour_CIELAB": {"L*": 82, "a*": -4, "b*": 11, "C*": 12}, "sunlight_absorbed_by_an_opaque_piece_percent": 45, "daylight_through_a_10_nm_film_percent": 22, "width_of_hyperbolic_range_eV": 0.0, "absorption_of_a_small_sphere_in_water_um2_per_um3": {"400 to 700 nm": 19, "700 to 1350 nm": 4.2}, "mean_interband_ε2_from_800_to_2500_nm": 12}, "structure": {"origin_choice": 2, "cell": {"a": 6.128, "c": 5.12}, "sites": [["Ca", "2a", 0.75, 0.25, 0], ["Ir", "2c", 0.25, 0.25, 0.2792], ["Zn", "2c", 0.25, 0.25, 0.804], ["Zn", "4e", 0, 0, 0.5]], "relaxed_in": "r²SCAN", "starting_structure": "a calculated one from the Open Quantum Materials Database"}, "ground_state": {"method": "r²SCAN", "program": "dft", "energy_above_hull_meV_per_atom": 39, "magnetic_order": "none"}, "notes_on_the_results": {"notes": ["The mean ε₁ first rises through zero at 0.88 eV, but with an ε₂ of 11 that is too damped to count as a plasmon. The lowest zero that is sharp, or has little loss, is the plasmon at 12.63 eV.", "Up to 8 eV, the mean ε₂ of the transitions between bands has a local peak of 37 at 1.7 eV. It is already over 1 at 0.3 eV, the lowest energy that is looked at, so no onset is given. A clear window, in which it stays under 1 just above the plasmon, is looked for only where the plasmon lies under 5 eV.", "Between 0.5 and 5 eV, a small sphere of it in water absorbs with its most prominent peak at 4.12 eV, where its cross-section for each volume is 74 μm² per μm³ and ε is −1.8 + 3.9i. The sphere's plasmon needs ε₁ near −3.5 and a small ε₂.", "From 2.73 eV to 3.53 eV, ε₁ is negative for one polarisation and positive for another, and that is the widest of several such stretches. But to count as hyperbolic it has to be larger in size than ε₂ in both, and no such range is 0.05 eV wide. Within that stretch it comes nearest at 2.96 eV, where ε is 1.8 + 8.8i across c and −8.2 + 9.0i along c."]}, "run_times": {"this_property": ["r²SCAN single point with independent-particle optics (10 atoms, 300 k-points, 76 empty bands): 35 min on 4 vCPUs (AMD EPYC)."]}}